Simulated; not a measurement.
{"formula": "Ba2SnSbO6", "space_group": "Fm-3m", "property": "plasma frequency and Fermi velocity", "method": {"name": "r²SCAN", "program": "The DFT code and BoltzTraP2 26.3.1", "known_error": "In our tests on 28 metals, its plasma frequencies missed the measured ones by 13% in the median and were mostly too high, most of all in the magnets Fe and FeSn, at 1.7 and 2.6 times the measured."}, "notes": ["BoltzTraP2 interpolated the bands from 56 irreducible k-points. The sums over the Fermi surface are at 300 K, without spin–orbit coupling. The plasma frequency is Drude's, unscreened. All electrons are taken to have one mean free path λ, which isn't calculated. Correlations that make electrons heavier are left out."], "caution": "The crystal's structure or ground state is in some doubt; see the notes after the results.", "values": {"plasma_frequency_eV": 3.66, "rms_fermi_velocity_1e5_m_per_s": 9.46, "resistivity_times_mean_free_path_1e-16_ohm_m2": 35.7}, "structure": {"cell": {"a": 8.378}, "sites": [["Ba", "8c", 0.25, 0.25, 0.25], ["Sn", "4a", 0, 0, 0], ["Sb", "4b", 0.5, 0.5, 0.5], ["O", "24e", 0.2519, 0, 0]], "relaxed_in": "r²SCAN", "starting_structure": "a calculated one from the Alexandria database"}, "ground_state": {"method": "r²SCAN", "program": "dft", "energy_above_hull_meV_per_atom": 57, "magnetic_order": "none"}, "notes_on_the_results": {"notes": ["On their own k-mesh, these sums have 0.084 states per eV and atom at the Fermi level.", "The remaining notes are on the crystal's structure and ground state.", "By the formula's charges, its Sb has a partly filled s shell, so in the real crystal those ions may split into two valences and open a gap. In our tests BaBiO₃, SrBiO₃ and BiO₂ were metals with one Bi site, but had gaps in lower forms with two."]}, "run_times": {"this_property": ["r²SCAN single point with band energies, 2 runs (10 atoms, 7×7×7 k-mesh): 5 s (bands at 29 k-points) and 8 s (bands at 56 k-points) on 4 vCPUs (AMD EPYC).", "r²SCAN single point with band energies (10 atoms, 7×7×7 k-mesh, bands at 320 k-points): 10 s on 16 vCPUs (Intel Xeon).", "BoltzTraP2, band interpolation and Boltzmann transport, 2 runs (10 atoms, 1 band): 6 s (56 irreducible k-points) and 7 s (29 irreducible k-points) on 4 vCPUs.", "Together these used 4.4 vCPU-minutes."]}}